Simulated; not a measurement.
{"formula": "CsPbBr3", "space_group": "P4/mbm", "property": "effective masses", "method": {"name": "r²SCAN+rVV10 without spin–orbit coupling or phonons, as the bare bands' conductivity masses, averaged over each edge's carriers at 300 K", "program": "The DFT code and BoltzTraP2 26.3.1"}, "notes": ["A carrier's mass is the harmonic mean over directions.", "The distance to the next band is the least at one k-point, among the states within 0.1 eV of the edge.", "Spin–orbit coupling on its heavy atoms can change the masses markedly.", "The remaining notes are on the crystal's structure and ground state.", "Without spin–orbit coupling, the gap in r²SCAN+rVV10 of a halide of Tl or Pb is typically about 10% too narrow.", "With spin–orbit coupling a gap in r²SCAN+rVV10 is usually too narrow, so it needn't be nearer the real one than the gap without."], "caution": "Some of these results are doubtful; see the notes after them.", "values": {"electron_mass_mₑ": 0.25, "electron_masses_by_direction_mₑ": {"in the ab plane": 1.0, "along c": 0.1}, "electron_density_of_states_mass_mₑ": 0.45, "effective_density_of_conduction_states_at_300_K_per_cm3": 7.7e+18, "conduction_bottom_at": "Z", "distance_to_the_next_conduction_band_eV": 0.21, "hole_mass_mₑ": 0.25, "hole_masses_by_direction_mₑ": {"in the ab plane": 0.27, "along c": 0.22}, "hole_density_of_states_mass_mₑ": 0.24, "effective_density_of_valence_states_at_300_K_per_cm3": 3e+18, "valence_top_at": "Z", "distance_to_the_next_valence_band_eV": 1.08}, "measured": ["Measured on CsPbBr3 (Pnma): hole mass 0.24 m_e (single crystal, angle-resolved photoelectron spectroscopy).", "Measured on CsPbBr3 (Pnma): hole mass 0.26 m_e (angle-resolved photoelectron spectroscopy)."], "structure": {"cell": {"a": 8.115, "c": 5.999}, "sites": [["Cs", "2c", 0, 0.5, 0.5], ["Pb", "2a", 0, 0, 0], ["Br", "2b", 0, 0, 0.5], ["Br", "4g", 0.1837, 0.6837, 0]], "relaxed_in": "r²SCAN+rVV10", "starting_structure": "a calculated one from the Materials Cloud three-dimensional crystals database, as copied in the data set Massive Atomic Diversity"}, "ground_state": {"method": "r²SCAN+rVV10", "program": "dft", "energy_above_hull_meV_per_atom": 19, "magnetic_order": "none"}, "notes_on_the_results": {"notes": ["The remaining notes are on the crystal's structure and ground state.", "The crystal lies 19 meV per atom above another structure of this formula, one from the Materials Project in space group Pnma."], "on_the_method": {"known_error": "Spin–orbit coupling takes much of this crystal's gap, so these masses can be far off, which our tests don't cover."}}, "run_times": {"this_property": ["r²SCAN+rVV10 single point with band energies (10 atoms, 24 k-points, bands at 24 k-points): 13 s on 4 vCPUs (AMD EPYC).", "r²SCAN+rVV10 single point with band energies, 5 runs (10 atoms, 24 k-points): from 9 s (bands at 122 k-points) to 15 s (bands at 320 k-points) on 16 vCPUs (AMD EPYC), summing to 62 s.", "BoltzTraP2, band interpolation and Boltzmann transport (10 atoms, 4 bands, 555 irreducible k-points): 13 s on 4 vCPUs (AMD EPYC).", "Together these used 18 vCPU-minutes."]}}